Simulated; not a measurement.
{"formula": "K2ThSb2O6", "space_group": "P-3m1", "property": "refractive index and optical absorption", "method": {"name": "r²SCAN+rVV10 by independent particles, moved to HSE06's gap, without excitons, local fields, phonons or spin–orbit coupling", "program": "dft", "known_error": "In our tests on 54 crystals with direct gaps over 1.2 eV, it missed the refractive index measured below the gap by 3% on average, while Abbe numbers were about a quarter too high, and absorption near the edge was often only half the measured."}, "notes": ["The remaining notes are on the crystal's structure and ground state.", "The gap in r²SCAN+rVV10 is typically 20 to 30% too narrow, by our tests."], "caution": "Some of these results are doubtful; see the notes after them.", "structure": {"cell": {"a": 6.148, "c": 7.07}, "sites": [["K", "2d", "1/3", "2/3", 0.1547], ["Th", "1a", 0, 0, 0], ["Sb", "2d", "1/3", "2/3", 0.6755], ["O", "6i", 0.179, 0.821, 0.8202]], "relaxed_in": "r²SCAN+rVV10", "starting_structure": "a calculated one from the Alexandria database"}, "values": {"refractive_index_at_long_wavelengths": 1.82, "electronic_permittivity": 3.31, "refractive_index_at_589_nm": 1.86, "refractive_index_at_589_nm_by_polarisation": {"across c": 1.89, "along c": 1.8}, "birefringence_at_long_wavelengths": 0.078, "birefringence_at_589_nm": 0.094, "abbe_number": 25, "onset_of_direct_absorption_at_1_per_μm_eV": 4.68, "onset_above_band_gap_eV": 0.26, "onset_of_direct_absorption_at_10_per_μm_eV": 4.7, "direct_absorption_at_589_nm_per_μm": 0, "efficiency_of_an_ideal_solar_cell_0.5_μm_thick_by_direct_absorption_percent": 0.0}, "ground_state": {"method": "r²SCAN+rVV10", "program": "dft", "energy_above_hull_meV_per_atom": 85, "magnetic_order": "none"}, "notes_on_the_results": {"notes": ["Every transition is moved up by 0.81 eV, which makes the least direct gap 4.68 eV, as in HSE06. The band gap in HSE06 is 4.42 eV, and without phonons nothing is absorbed between the two.", "The transition across r²SCAN+rVV10's least direct gap, at K, is allowed: its Kane energy 2|p|²/m is 1.45 eV, as a mean over polarisations (2.2 across c and 0.00 along c). That is summed over the 2 transitions within about 0.03 eV of the lowest.", "The polarisations' onsets lie close together: their spread, from where one reaches 1 per μm to where all do, is 0.04 eV.", "Up to 12 eV, the mean ε₂, smoothed by 0.1 eV, has peaks of 3.2 at 5.3 eV, 4.8 at 7.8 eV, 4.7 at 8.7 eV and 2.5 at 11.1 eV.", "Spin–orbit coupling, which is left out, narrows the least direct gap by 0.10 eV, and may move the onsets by as much.", "The onsets share the error of HSE06's gap. In our tests on crystals other than halides to which it gave 4 to 6 eV, HSE06 missed 14 measured band gaps by 0.4 eV on average, nearly always too narrow, and 28 edges of absorption by as much, either way.", "The remaining notes are on the crystal's structure and ground state.", "The crystal's relaxation began in space group C2/m with 11 atoms in the primitive cell, and ended within 0.03 Å of the higher symmetry of space group P-3m1."]}, "run_times": {"this_property": ["HSE06 single point with band energies, 2 runs (11 atoms, 3×3×3 k-mesh): 14 s (bands at 1 k-point) and 23 s (bands at 8 k-points) on 16 vCPUs (Intel Xeon).", "r²SCAN+rVV10 single point with independent-particle optics (11 atoms, 72 k-points, 36-point k-mesh for the optics, 105 bands, k·p interpolation between the k-points): 56 s on 4 vCPUs (Intel Xeon).", "r²SCAN+rVV10 single point with independent-particle optics (11 atoms, 72 k-points, 1 k-point for the optics, 36 empty bands): 35 s on 4 vCPUs (Intel Xeon).", "Together these used 16 vCPU-minutes."]}}